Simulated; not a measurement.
{"formula": "CuMoO4", "space_group": "P-1", "property": "electric field gradients and quadrupole couplings", "method": {"name": "r²SCAN", "program": "dft", "known_error": "In our tests on 74 crystals, none a known magnet or with a U, 83 quadrupole couplings lay typically 10% from the measured ones, but small ones can be far off, and in four salts with nearly degenerate d orbitals Fe's Mössbauer splittings were mostly 1.6 to 3 times too large."}, "notes": ["The gradients are for atoms at rest. Vzz is the tensor's principal value of largest size. A coupling is the size of eQVzz/h, for the isotope's tabulated quadrupole moment Q (Stone, IAEA, INDC(NDS)-0833, 2021). A site's number counts its element's sites in the structure's order.", "The gradients are those of the magnetic state, whose order, uneven filling of the orbitals or slight distortion can give a site a gradient or an asymmetry that the structure's symmetry forbids. Where it makes a site's atoms differ, the largest is given. An NQR line leaves out the hyperfine field of that order, which would split it.", "The remaining notes are on the crystal's structure and ground state.", "A real form can lie above another if it is made at high pressure or temperature. DFT can also misrank two forms, as r²SCAN puts rutile above anatase, and hcp Co above bcc.", "r²SCAN can choose the wrong magnetic order, or give one to a crystal that really has none."], "caution": "Some of these results are doubtful; see the notes after them.", "values": {"sites": {"Cu1": {"Vzz_1e21_V_per_m2": -14.8, "asymmetry": 0.14, "Vzz_axis": "at 85° to its shortest bond (to O)", "isotope": "63Cu", "quadrupole_coupling_size_MHz": 78.5, "highest_NQR_line_MHz": 39.4}, "Cu2": {"Vzz_1e21_V_per_m2": -16.9, "asymmetry": 0.02, "Vzz_axis": "at 80° to its shortest bond (to O)", "isotope": "63Cu", "quadrupole_coupling_size_MHz": 90.0, "highest_NQR_line_MHz": 45.0}, "Cu3": {"Vzz_1e21_V_per_m2": -14.9, "asymmetry": 0.25, "Vzz_axis": "at 86° to its shortest bond (to O)", "isotope": "63Cu", "quadrupole_coupling_size_MHz": 79.3, "highest_NQR_line_MHz": 40.1}, "Mo1": {"Vzz_1e21_V_per_m2": 10.2, "asymmetry": 0.56, "isotope": "95Mo", "quadrupole_coupling_size_MHz": 5.4, "highest_NQR_line_MHz": 1.54}, "Mo2": {"Vzz_1e21_V_per_m2": 9.88, "asymmetry": 0.84, "isotope": "95Mo", "quadrupole_coupling_size_MHz": 5.25, "highest_NQR_line_MHz": 1.43}, "Mo3": {"Vzz_1e21_V_per_m2": 9.9, "asymmetry": 0.84, "isotope": "95Mo", "quadrupole_coupling_size_MHz": 5.26, "highest_NQR_line_MHz": 1.43}, "O1": {"Vzz_1e21_V_per_m2": 5.85, "asymmetry": 0.83, "isotope": "17O", "quadrupole_coupling_size_MHz": 3.62, "highest_NQR_line_MHz": 0.984}, "O2": {"Vzz_1e21_V_per_m2": 0.71, "asymmetry": 0.58, "isotope": "17O", "quadrupole_coupling_size_MHz": 0.441, "highest_NQR_line_MHz": 0.125}, "O3": {"Vzz_1e21_V_per_m2": -5.51, "asymmetry": 0.74, "isotope": "17O", "quadrupole_coupling_size_MHz": 3.41, "highest_NQR_line_MHz": 0.942}, "O4": {"Vzz_1e21_V_per_m2": -3.68, "asymmetry": 0.75, "isotope": "17O", "quadrupole_coupling_size_MHz": 2.28, "highest_NQR_line_MHz": 0.628}, "O5": {"Vzz_1e21_V_per_m2": -5.72, "asymmetry": 0.41, "isotope": "17O", "quadrupole_coupling_size_MHz": 3.54, "highest_NQR_line_MHz": 1.03}, "O6": {"Vzz_1e21_V_per_m2": 1.16, "asymmetry": 0.67, "isotope": "17O", "quadrupole_coupling_size_MHz": 0.715, "highest_NQR_line_MHz": 0.2}, "O7": {"Vzz_1e21_V_per_m2": 6.3, "asymmetry": 0.72, "isotope": "17O", "quadrupole_coupling_size_MHz": 3.9, "highest_NQR_line_MHz": 1.08}, "O8": {"Vzz_1e21_V_per_m2": -6.34, "asymmetry": 0.78, "isotope": "17O", "quadrupole_coupling_size_MHz": 3.92, "highest_NQR_line_MHz": 1.08}, "O9": {"Vzz_1e21_V_per_m2": -6.3, "asymmetry": 0.63, "isotope": "17O", "quadrupole_coupling_size_MHz": 3.9, "highest_NQR_line_MHz": 1.1}, "O10": {"Vzz_1e21_V_per_m2": -4.96, "asymmetry": 0.96, "isotope": "17O", "quadrupole_coupling_size_MHz": 3.07, "highest_NQR_line_MHz": 0.816}, "O11": {"Vzz_1e21_V_per_m2": -1.98, "asymmetry": 0.16, "isotope": "17O", "quadrupole_coupling_size_MHz": 1.23, "highest_NQR_line_MHz": 0.366}, "O12": {"Vzz_1e21_V_per_m2": -3.43, "asymmetry": 0.88, "isotope": "17O", "quadrupole_coupling_size_MHz": 2.13, "highest_NQR_line_MHz": 0.574}}}, "structure": {"cell": {"a": 6.279, "b": 8.024, "c": 9.736, "alpha": 103.88, "beta": 103.19, "gamma": 94.81}, "sites": [["Cu", "2i", 0.0721, 0.4723, 0.1668], ["Cu", "2i", 0.217, 0.2351, 0.935], ["Cu", "2i", 0.4047, 0.8043, 0.4947], ["Mo", "2i", 0.0834, 0.1212, 0.3892], ["Mo", "2i", 0.2861, 0.8774, 0.1494], ["Mo", "2i", 0.4334, 0.4601, 0.725], ["O", "2i", 0.0043, 0.0738, 0.7727], ["O", "2i", 0.0442, 0.2837, 0.3067], ["O", "2i", 0.0611, 0.7046, 0.0218], ["O", "2i", 0.1384, 0.8914, 0.5252], ["O", "2i", 0.198, 0.4547, 0.7958], ["O", "2i", 0.2941, 0.0243, 0.0499], ["O", "2i", 0.291, 0.6572, 0.3015], ["O", "2i", 0.3193, 0.2437, 0.5583], ["O", "2i", 0.3457, 0.4121, 0.1146], ["O", "2i", 0.3749, 0.0314, 0.3442], ["O", "2i", 0.3958, 0.6023, 0.6196], ["O", "2i", 0.4729, 0.2224, 0.86]], "relaxed_in": "r²SCAN", "starting_structure": "a measured one from the Crystallography Open Database"}, "ground_state": {"method": "r²SCAN", "program": "dft", "energy_above_hull_meV_per_atom": 16, "magnetic_order": "antiferromagnetic", "kind_of_order_is_decided_in_this_method": false}, "notes_on_the_results": {"notes": ["By Löwdin's projections, Cu1's d orbitals hold 9.27 electrons, and dxy + dx²−y² − (dxz + dyz)/2 − dz² is −0.60, with z along the axis of Vzz; Cu2's d orbitals hold 9.23 electrons, and dxy + dx²−y² − (dxz + dyz)/2 − dz² is −0.64, with z along the axis of Vzz; Cu3's d orbitals hold 9.26 electrons, and dxy + dx²−y² − (dxz + dyz)/2 − dz² is −0.60, with z along the axis of Vzz. These counts move charge from anions to cations, so they compare only between sites with like neighbours, and to about 0.03 electron. A positive imbalance makes Vzz more positive, but uneven p orbitals, which aren't counted, often outweigh it.", "Where the asymmetry is near 1, Vzz's sign and axis say little.", "The remaining notes are on the crystal's structure and ground state.", "The crystal lies 16 meV per atom above another structure of this formula, a measured one (COD 1535336) in space group P-1 too but with its atoms arranged differently.", "The magnetic order is undecided, since the lowest states are too close to rank with confidence.", "The gap depends on the order: in r²SCAN and on the same k-points, another state, with a net moment of 0.3 μB per formula unit, has a gap that is 0.06 eV narrower.", "Without a U, the gap in r²SCAN of a compound with moments on an open d shell can be several times too narrow."]}, "run_times": {"this_property": ["r²SCAN single point with electric field gradients (36 atoms, 96 k-points, spin-polarised): 2.8 min on 16 vCPUs (AMD EPYC).", "r²SCAN single point (36 atoms, 96 k-points, spin-polarised): 3.6 min on 16 vCPUs (AMD EPYC).", "Together these used 1.7 vCPU-hours."]}}